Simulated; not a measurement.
{"formula": "Na2ZnPo2", "space_group": "Ibam", "property": "electric field gradients and quadrupole couplings", "method": {"name": "r²SCAN+rVV10", "program": "dft", "known_error": "In our tests on 74 crystals, 83 quadrupole couplings of various elements lay typically 10% from the measured ones, and within 25% four times in five, though small ones can be far off."}, "notes": ["The gradients are for atoms at rest. Vzz is the tensor's principal value of largest size. A coupling is the size of eQVzz/h, for the isotope's tabulated quadrupole moment Q (Stone, IAEA, INDC(NDS)-0833, 2021).", "Spin–orbit coupling is left out, which can move the gradients at and beside Po. In our tests it moved some heavy elements' by next to nothing, and Bi's in Bi₂Se₃ by over half.", "We haven't compared a gradient at Po with measurement, so the known error doesn't cover it.", "The remaining notes are on the crystal's structure and ground state.", "Nearly all the compounds of Po from which the hull is built are copies of like elements' compounds, so a missing competing phase is likelier than usual.", "Without spin–orbit coupling, the gap in r²SCAN+rVV10 of a compound of Pb, Bi or Po can be far wider than the real one, as it is in PbTe and Bi₂Te₃.", "With spin–orbit coupling a gap in r²SCAN+rVV10 is usually too narrow, so it needn't be nearer the real one than the gap without."], "values": {"sites": {"Na": {"Vzz_1e21_V_per_m2": -0.39, "asymmetry": 0.64, "Vzz_axis": "towards a neighbouring Po", "isotope": "23Na", "quadrupole_coupling_size_MHz": 0.971, "highest_NQR_line_MHz": 0.518}, "Zn": {"Vzz_1e21_V_per_m2": 0.69, "asymmetry": 0.52, "isotope": "67Zn", "quadrupole_coupling_size_MHz": 2.05, "highest_NQR_line_MHz": 0.587}, "Po": {"Vzz_1e21_V_per_m2": -48.7, "asymmetry": 0.27}}}, "structure": {"cell": {"a": 6.992, "b": 12.949, "c": 6.672}, "sites": [["Na", "8j", 0.1789, 0.3718, 0], ["Zn", "4a", 0, 0, 0.25], ["Po", "8j", 0.2165, 0.1239, 0]], "relaxed_in": "r²SCAN+rVV10", "starting_structure": "a calculated one, made by putting other elements into a structure from the Materials Project or the Crystallography Open Database, with its cell estimated from like compounds, by learned potentials and a fit to DFT's volumes"}, "ground_state": {"method": "r²SCAN+rVV10", "program": "dft", "energy_above_hull_meV_per_atom": 0, "magnetic_order": "none"}, "run_times": {"this_property": ["r²SCAN+rVV10 single point with electric field gradients (10 atoms, 128 k-points): 40 s on 4 vCPUs (Intel Xeon)."]}}